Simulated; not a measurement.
{"material": "amorphous SiO₂/largely crystalline HfO₂ with an oxide layer of 75% Ge and 25% Gd", "family": "dipole layers between amorphous silica and largely crystalline hafnia", "design": {"dopant": "Gd", "codopant": "Ge", "share": 75}, "added_cations_1e14_per_cm2": {"Gd": 1.81, "Ge": 5.44}, "method": "Learned potentials made this structure. NEP89 quenched the two films, and PET-MAD relaxed them, and then, with every mass set to 25 u, melted the middle of the stack at 5000 K, held it at 3200 K for 4.5 ps, cooled it to 1400 K in 9 ps and then to 100 K, and relaxed it. r²SCAN in VASP at 420 eV (PAW, Γ point, dipole correction) then relaxed it for up to 12 steps, towards 0.12 eV/Å. Atoms tagged 0 stayed where the potentials put them, and those tagged 2 moved as one body. A threshold shift is the vacuum step of a blank, which is the same stack with a layer of HfO₂, less this stack's. The learned potential is poor for open 4f shells, so it melted Y in place of Gd, and only the DFT relaxation tells the two apart. There Gd is trivalent, with its 4f electrons held in the core, so their levels are left out of the gap. Our DFT code has no PAW file of Eu, Gd or Yb with 4f in the core, so VASP calculated these cells. The undoped ones are our DFT code's.", "check_against_measurements": "This method missed its check: for six elements, differences between mean shifts were 0.32 V off, where 0.25 was allowed and predicting no change gives 0.44. That supports a large change's direction, and not its size. The other quantities are unchecked. Measured with Gd alone, in other stacks: about −0.35 V from a cap of unknown dose, though +0.11 V without the gate's silicon overlayer (Caraveo-Frescas et al., Applied Physics Letters, 2012). No measured shift was compared for Ge.", "limits": "There is no silicon channel, gate metal or fixed charge, and the layer was put at the interface by hand. The potentials have no explicit long-range electrostatics. PET-MAD's energies favour large dipoles more than r²SCAN's do, so it probably exaggerates differences between layers. The slab's free faces can set its gap. The melt's height is fixed by an assumed volume for each oxide, which the added thickness mostly repeats.", "note": "This is one small glass. Its step scatters from glass to glass by 0.6 to 1.2 V, depending on the layer, so only the mean of many is a prediction. A state's shares are of its weight inside VASP's PAW spheres, and another division would give other shares.", "zero_of_the_shifts": "The blank only adds HfO₂ to HfO₂, which should shift nothing, yet its vacuum step lies 0.26 ± 0.05 V from that of the stack with no layer, for an unknown cause. So the zero of these shifts is unsure by about that much, and those from the blank were mostly more negative than the measured ones. This layer's mean shift is negative from the blank and positive from the stack with no layer, so the calculation doesn't show which way it moves a threshold.", "threshold_shift_of_all_cells_V": {"mean": -0.176, "standard_error": 0.08, "cells": 125, "mean_from_the_stack_with_no_layer": 0.092}, "r2SCAN": {"vacuum_step_hafnia_less_silica_eV": -1.447, "slab_gap_eV": 3.851, "highest_filled_state_shares": {"O": 0.95, "Si": 0.0, "Hf": 0.01, "Ge": 0.02, "Gd": 0.01}, "lowest_empty_state_shares": {"O": 0.44, "Si": 0.01, "Hf": 0.15, "Ge": 0.35, "Gd": 0.06}, "threshold_shift_V": -0.176, "largest_force_left_eV_per_angstrom": 0.09, "dopants": {"Gd": {"effective_coordination_number": 3.42, "oxygen_bond_angstrom": 2.177, "share_of_its_oxygens_on_Si": 0.57, "share_of_its_oxygens_on_Hf": 0.57}, "Ge": {"effective_coordination_number": 4.01, "oxygen_bond_angstrom": 1.771, "share_of_its_oxygens_on_Si": 0.25, "share_of_its_oxygens_on_Hf": 0.45}}, "Si_O_Si_bridges": 42, "oxygens_on_one_Si": 13, "O_O_bonds": 0}, "structure_from_the_learned_potentials": {"cell_angstrom": [10.5, 10.5, 29.0], "elements": "O Si O Si O O O Si Si Si Si O O O O O O O Si O O O O O O O O Si Si O O O Si Si Si Si O O O O O Si O Si Si O O Si O O O Si Si Si O O Si O O O O O O O O O O Si Si O O Si O O O O Hf O Hf O Hf O O O O O O O Hf O O O O Hf O Hf Hf Hf Hf Hf O O O O O O O O Hf Hf O O O O O O O O Hf Hf O O Hf O Hf O O Hf O Hf O Hf O O Hf O Hf O Hf Hf O Hf O O Ge Gd O Gd O O Ge Ge O O O O O Ge O O O Ge O Ge O O O", "tags": "11100011011101111000110011011101001011001111000111100000000100000100000112211211111112122112122122112222121111211122211212222222211211212212112211111111111111111111111", "positions_angstrom": [[9.353, 7.24, 11.979], [3.802, 2.641, 11.891], [7.491, 2.875, 16.879], [8.991, 2.382, 6.314], [5.299, 9.043, 7.214], [9.316, 6.219, 5.228], [5.992, 1.569, 15.042], [6.661, 1.942, 11.874], [4.609, 7.704, 7.797], [1.958, 4.941, 11.167], [0.792, 1.17, 16.386], [1.403, 0.2, 10.27], [9.418, 9.768, 7.576], [3.57, 1.83, 13.266], [6.938, 5.613, 9.629], [2.627, 6.416, 11.073], [4.379, 5.058, 9.506], [3.86, 3.095, 8.102], [1.38, 1.75, 6.674], [6.755, 5.609, 5.221], [3.43, 6.095, 13.781], [4.909, 7.563, 9.393], [10.026, 8.776, 5.228], [5.055, 3.831, 5.962], [1.742, 6.029, 16.078], [7.187, 2.013, 10.331], [8.08, 2.36, 7.668], [5.466, 6.134, 9.999], [9.588, 5.734, 11.42], [0.524, 5.091, 11.913], [10.437, 7.407, 7.426], [7.583, 2.521, 13.066], [5.292, 5.45, 5.895], [2.692, 6.386, 6.246], [2.623, 0.917, 9.429], [8.342, 5.941, 8.854], [5.37, 6.269, 11.65], [9.618, 5.639, 9.781], [0.071, 2.704, 6.587], [8.96, 0.892, 5.61], [1.892, 4.315, 9.668], [2.106, 1.473, 13.894], [8.387, 4.874, 11.94], [10.339, 10.242, 10.423], [9.948, 10.167, 6.078], [8.339, 5.241, 7.414], [8.464, 3.611, 5.396], [7.814, 1.314, 8.992], [9.215, 0.689, 9.666], [1.102, 2.696, 13.68], [5.389, 3.016, 11.869], [4.161, 2.634, 6.58], [5.199, 0.071, 7.729], [8.218, 5.172, 5.794], [0.951, 0.298, 6.075], [2.693, 2.35, 5.908], [10.4, 7.28, 5.795], [2.547, 5.174, 7.339], [3.906, 0.121, 8.707], [10.387, 8.759, 9.742], [8.208, 7.57, 8.695], [5.4, 6.366, 7.262], [3.919, 6.022, 5.211], [6.625, 0.3, 8.436], [1.715, 1.569, 8.237], [3.338, 1.853, 10.552], [4.995, 1.237, 6.602], [9.597, 8.398, 8.426], [3.162, 4.442, 8.666], [3.12, 7.67, 7.14], [1.366, 6.71, 5.394], [10.066, 8.459, 12.772], [5.445, 9.128, 14.603], [1.812, 9.728, 23.784], [1.813, 6.23, 23.789], [1.127, 7.999, 12.758], [4.235, 4.399, 19.639], [1.81, 2.727, 23.785], [6.62, 9.776, 18.314], [8.093, 6.149, 19.535], [4.036, 1.001, 19.656], [2.932, 9.765, 19.968], [2.952, 2.728, 19.942], [4.932, 6.265, 20.085], [5.146, 8.526, 17.986], [4.217, 4.48, 21.775], [9.851, 1.195, 15.544], [9.466, 4.485, 21.774], [2.963, 7.978, 23.36], [5.442, 9.778, 20.14], [2.409, 7.791, 18.5], [9.47, 7.978, 21.776], [1.116, 2.853, 16.576], [2.959, 0.978, 23.357], [6.738, 0.98, 21.972], [1.105, 6.257, 18.103], [0.377, 9.728, 22.255], [5.628, 6.229, 22.259], [4.161, 8.115, 19.612], [9.177, 7.784, 19.718], [9.463, 0.984, 21.772], [1.492, 4.48, 21.97], [9.503, 9.732, 23.723], [9.501, 2.732, 23.725], [7.358, 8.58, 16.6], [9.505, 6.23, 23.731], [5.663, 1.091, 18.226], [8.052, 9.494, 19.748], [1.456, 9.668, 18.531], [9.16, 4.481, 19.69], [6.742, 4.481, 21.969], [10.369, 4.58, 18.104], [0.05, 2.789, 20.134], [2.475, 4.839, 18.664], [4.213, 0.979, 21.775], [7.064, 6.229, 23.788], [4.254, 9.73, 23.733], [3.762, 8.622, 12.426], [8.015, 2.147, 15.147], [8.209, 0.98, 23.357], [2.621, 8.553, 15.071], [4.254, 6.227, 23.728], [8.213, 7.979, 23.359], [1.497, 7.979, 21.969], [2.959, 4.477, 23.359], [7.061, 2.732, 23.786], [6.744, 7.978, 21.971], [5.624, 2.731, 22.259], [7.063, 9.728, 23.786], [9.213, 0.885, 19.464], [4.677, 6.844, 16.129], [5.625, 9.728, 22.26], [8.022, 2.705, 19.402], [0.106, 9.784, 20.025], [0.374, 2.73, 22.256], [2.528, 0.972, 18.199], [8.211, 4.48, 23.358], [1.488, 0.979, 21.968], [1.432, 2.918, 18.619], [0.376, 6.23, 22.259], [5.453, 2.69, 20.165], [9.138, 9.637, 15.913], [4.219, 7.985, 21.778], [4.251, 2.729, 23.727], [3.817, 6.891, 12.254], [7.086, 4.789, 13.467], [8.825, 4.01, 14.781], [0.444, 4.19, 14.95], [9.856, 9.872, 11.938], [5.382, 4.047, 18.076], [6.189, 0.127, 14.103], [6.117, 7.757, 15.538], [2.144, 0.986, 15.425], [6.896, 6.615, 14.536], [7.917, 0.034, 14.587], [10.256, 7.872, 18.024], [0.182, 6.244, 20.109], [6.497, 2.722, 18.304], [0.624, 9.956, 16.651], [9.66, 8.571, 14.33], [1.716, 0.106, 13.088], [2.352, 9.049, 13.407], [8.354, 0.243, 17.657], [3.127, 6.897, 15.34], [2.967, 4.016, 12.013], [6.156, 0.444, 12.346], [0.147, 1.275, 18.134]]}, "structure_after_r2SCAN": {"cell_angstrom": [10.5, 10.5, 29.0], "elements": "O Si O Si O O O Si Si Si Si O O O O O O O Si O O O O O O O O Si Si O O O Si Si Si Si O O O O O Si O Si Si O O Si O O O Si Si Si O O Si O O O O O O O O O O Si Si O O Si O O O O Hf O Hf O Hf O O O O O O O Hf O O O O Hf O Hf Hf Hf Hf Hf O O O O O O O O Hf Hf O O O O O O O O Hf Hf O O Hf O Hf O O Hf O Hf O Hf O O Hf O Hf O Hf Hf O Hf O O Ge Gd O Gd O O Ge Ge O O O O O Ge O O O Ge O Ge O O O", "tags": "11100011011101111000110011011101001011001111000111100000000100000100000112211211111112122112122122112222121111211122211212222222211211212212112211111111111111111111111", "positions_angstrom": [[9.376, 7.306, 11.985], [3.813, 2.727, 11.843], [7.375, 3.252, 16.678], [8.991, 2.382, 6.314], [5.299, 9.043, 7.214], [9.316, 6.219, 5.228], [5.978, 1.709, 15.014], [6.651, 2.035, 11.826], [4.609, 7.704, 7.797], [1.939, 5.0, 11.137], [0.744, 1.417, 16.253], [1.414, 0.194, 10.247], [9.418, 9.768, 7.576], [3.603, 1.948, 13.239], [6.932, 5.611, 9.616], [2.584, 6.486, 11.02], [4.37, 5.065, 9.508], [3.86, 3.095, 8.102], [1.38, 1.75, 6.674], [6.755, 5.609, 5.221], [3.376, 6.197, 13.735], [4.911, 7.564, 9.391], [10.026, 8.776, 5.228], [5.055, 3.831, 5.962], [1.65, 6.234, 15.952], [7.195, 2.061, 10.295], [8.08, 2.36, 7.668], [5.467, 6.134, 9.993], [9.567, 5.798, 11.424], [0.51, 5.146, 11.928], [10.437, 7.407, 7.426], [7.564, 2.611, 13.02], [5.292, 5.45, 5.895], [2.692, 6.386, 6.246], [2.63, 0.928, 9.426], [8.342, 5.941, 8.854], [5.352, 6.292, 11.643], [9.621, 5.664, 9.79], [0.071, 2.704, 6.587], [8.96, 0.892, 5.61], [1.873, 4.333, 9.656], [2.107, 1.592, 13.792], [8.336, 4.984, 11.942], [10.344, 10.27, 10.402], [9.948, 10.167, 6.078], [8.339, 5.241, 7.414], [8.464, 3.611, 5.396], [7.813, 1.323, 8.98], [9.217, 0.708, 9.646], [1.09, 2.779, 13.496], [5.39, 3.117, 11.782], [4.161, 2.634, 6.58], [5.199, 0.071, 7.729], [8.218, 5.172, 5.794], [0.951, 0.298, 6.075], [2.693, 2.35, 5.908], [10.4, 7.28, 5.795], [2.547, 5.174, 7.339], [3.906, 0.121, 8.707], [10.374, 8.772, 9.746], [8.208, 7.57, 8.695], [5.4, 6.366, 7.262], [3.919, 6.022, 5.211], [6.625, 0.3, 8.436], [1.715, 1.569, 8.237], [3.321, 1.901, 10.537], [4.995, 1.237, 6.602], [9.597, 8.398, 8.426], [3.162, 4.442, 8.666], [3.12, 7.67, 7.14], [1.366, 6.71, 5.394], [10.078, 8.541, 12.766], [5.377, 9.297, 14.604], [1.663, 10.028, 23.537], [1.664, 6.53, 23.542], [1.142, 8.091, 12.758], [4.094, 4.709, 19.405], [1.661, 3.028, 23.538], [6.494, 10.104, 18.092], [7.968, 6.431, 19.283], [3.897, 1.304, 19.417], [2.852, 10.041, 19.757], [2.83, 3.026, 19.68], [4.828, 6.566, 19.85], [4.998, 8.881, 17.714], [4.068, 4.781, 21.528], [9.825, 1.368, 15.369], [9.318, 4.786, 21.527], [2.814, 8.279, 23.113], [5.339, 10.063, 19.898], [2.294, 8.028, 18.35], [9.321, 8.278, 21.528], [1.078, 3.114, 16.358], [2.81, 1.279, 23.11], [6.589, 1.281, 21.725], [0.964, 6.529, 17.908], [0.228, 10.028, 22.008], [5.479, 6.53, 22.012], [4.071, 8.403, 19.366], [9.023, 8.07, 19.481], [9.314, 1.285, 21.525], [1.343, 4.781, 21.723], [9.354, 10.032, 23.476], [9.352, 3.033, 23.478], [7.332, 8.771, 16.572], [9.356, 6.53, 23.484], [5.521, 1.403, 18.019], [7.944, 9.799, 19.495], [1.368, 9.893, 18.379], [9.016, 4.764, 19.46], [6.593, 4.782, 21.722], [10.268, 4.843, 17.914], [-0.091, 3.089, 19.914], [2.33, 5.15, 18.492], [4.064, 1.28, 21.528], [6.915, 6.53, 23.541], [4.105, 10.031, 23.486], [3.789, 8.692, 12.355], [7.998, 2.29, 15.074], [8.06, 1.281, 23.11], [2.631, 8.713, 15.018], [4.105, 6.528, 23.481], [8.064, 8.279, 23.112], [1.348, 8.28, 21.722], [2.81, 4.778, 23.112], [6.912, 3.032, 23.539], [6.595, 8.279, 21.724], [5.475, 3.031, 22.012], [6.914, 10.029, 23.538], [9.095, 1.199, 19.232], [4.629, 6.946, 16.097], [5.476, 10.029, 22.013], [7.884, 3.0, 19.195], [-0.021, 10.086, 19.805], [0.225, 3.031, 22.009], [2.361, 1.225, 18.017], [8.062, 4.781, 23.111], [1.339, 1.28, 21.721], [1.288, 3.24, 18.397], [0.227, 6.531, 22.012], [5.308, 3.003, 19.936], [9.11, 9.807, 15.831], [4.07, 8.286, 21.531], [4.102, 3.03, 23.48], [3.791, 6.957, 12.194], [6.982, 4.944, 13.479], [8.808, 4.145, 14.658], [0.42, 4.412, 14.637], [9.862, 9.936, 11.923], [5.213, 4.348, 17.836], [6.151, 0.267, 14.062], [6.053, 7.933, 15.545], [2.107, 1.157, 15.332], [6.86, 6.81, 14.526], [7.885, 0.159, 14.503], [10.129, 8.161, 17.805], [0.024, 6.551, 19.884], [6.354, 3.037, 18.071], [0.551, 10.206, 16.553], [9.646, 8.667, 14.317], [1.777, 0.216, 12.977], [2.39, 9.162, 13.337], [8.199, 0.605, 17.426], [3.094, 7.039, 15.279], [2.987, 4.11, 11.972], [6.101, 0.557, 12.302], [-0.007, 1.627, 17.909]]}, "run_times": ["melt and quench of 2 cells with the learned potential PET-MAD, 64 runs (167 atoms): 2,115 to 6,260 s each on 4 vCPUs (AMD EPYC, Intel Xeon).", "r²SCAN relaxation in VASP, 127 runs (167 atoms): 898 to 16,058 s each on 16 vCPUs (AMD EPYC, Intel Xeon).", "HSE06 single point in VASP, 4 runs (167 atoms): 1,691 to 2,529 s each on 16 vCPUs (AMD EPYC).", "r²SCAN relaxation in VASP, with no result as it passed its time limit: 24,004 s on 16 vCPUs (AMD EPYC)."]}